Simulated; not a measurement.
{"property": "migration barrier of a dopant or an impurity", "host": "SiGe", "host_structure": "ordered zinc-blende", "guest": "Hf", "defect": "interstitial Hf", "charge": 0, "unpaired_electrons": 2, "choice_of_charge": "A rough first look in r²SCAN tried the charges +2, +1 and 0. This one was taken as the lowest of those over part of the gap. It needn't be the stable one at a given Fermi level.", "definition": "The highest point of the lowest path that was found on which the guest can travel without end in at least one direction, counted from the defect's lowest form (a form is a relaxed local minimum), at a fixed charge and spin. As for diffusion in equilibrium, the path needn't pass through that form, though a guest that starts there has to get out of it first. The guest may take a host atom's site while that atom stays beside it (within 3.3 Å for the lowest form, unless the path has a lower one, and about 4.7 Å on the way, or 0.3 Å more in the larger cell). It leaves out the energy to form the defect, and any trapping at others.", "method": "Plane-wave PAW DFT in our DFT code, on the host's r²SCAN lattice, with the supercell fixed and all atoms free. Forms were relaxed from many starts and joined by climbing-image elastic bands, in r²SCAN at 420 eV, in 64 sites with 2×2×2 k-points. The search then went on from its low forms and hops in 216 sites with one mean-value k-point. In all it took 126 relaxations and 62 bands in r²SCAN. r²SCAN's barrier is from single points on the deciding structures, at 520 eV with 2×2×2 k-points. HSE06's adds to each of those the change from r²SCAN to HSE06 in the 64-site cell, where both relaxed the forms and the bands. HSE06 had no search of its own. The number of unpaired electrons was held, and a path on which it changes could be lower. There is no zero-point, thermal, spin–orbit or added dispersion term.", "known_errors": "Against measured barriers of interstitials, r²SCAN missed 13 in covalent semiconductors, mostly silicon, by 0.11 eV on average (at worst 0.75 too low); 5 of H, Li and He in TiO₂, SnO₂ and In₂O₃ by 0.42 eV on average (at worst 1.15 too low); and 10 loosely measured ones, most in nitrides, by 0.43 eV on average (at worst 1.15 too low). HSE06 did about as well. None was of a halogen or in HfO₂, ZrO₂ or Al₂O₃, and a measured barrier can include trapping or be along a harder direction. The search can miss a lower form or path. A second one, with other random starts and twice the effort, moved 3 of 97 barriers by over 0.1 eV. VASP, on the same structures, came within 0.02 eV of 18 r²SCAN barriers of closed-shell defects in hosts with a gap, on average, and 0.11 at worst.", "doubts": ["Some of these results are doubtful; see the notes after them."], "migration_barrier_eV": {"r2SCAN": 1.89, "HSE06": 1.95}, "r2SCAN_barrier_is_for_travel": "in all three dimensions", "directions": {"about": "These are r²SCAN's as relaxed, and those by extent count from form A. Directions and planes are in the conventional cell, and stand for their equivalents, which together may span more dimensions than one path does. All but the lowest had a lighter search, and so are upper bounds.", "r2SCAN_barriers_by_extent_of_travel_eV": {"in all three dimensions": 1.9}}, "path": {"about": "Structures and energies here are r²SCAN's as relaxed, before the final single points, and energies count from form A. A letter stands for all of a form's copies by symmetry, and a hop may be taken either way. Up to five of the lowest forms are listed, with those on the path. Other atoms than those named may lie well off their sites.", "forms": {"A": {"r2SCAN_energy_eV": 0.0, "is": "Hf between the sites. Nearest to the guest are 4 Si at 2.48 to 2.54 Å and 6 Ge at 2.84 to 2.90 Å."}, "B": {"r2SCAN_energy_eV": 0.23, "is": "Hf between the sites. Nearest to the guest are 4 Ge at 2.53 to 2.59 Å and 6 Si at 2.81 to 2.88 Å."}, "C": {"r2SCAN_energy_eV": 1.93, "is": "Hf between the sites, with a displaced Si atom 2.7 Å from it. Nearest to the guest are 1 Ge at 2.69 Å, 1 Si at 2.69 Å, 3 Ge at 2.94 to 2.97 Å and 3 Si at 3.01 to 3.03 Å."}, "D": {"r2SCAN_energy_eV": 2.04, "is": "Hf 0.5 Å from a site of Si, with a displaced Si atom 2.5 Å from it. Nearest to the guest are 1 Si at 2.48 Å and 4 Ge at 2.57 to 2.70 Å."}}, "hops": [{"hop": 1, "between": ["A", "B"], "largest_moves": "Hf by 2.4 Å", "r2SCAN_energies_along_it_eV": [0.0, 0.58, 1.9, 1.28, 0.42, 0.23], "is_the_highest": true, "its_moments_or_occupations_change_on_the_way": true}], "a_sequence_of_hops_that_repeats": [1, 1], "at_the_highest_saddle": "Nearest to the guest are 3 Si at 2.53 to 2.62 Å and 3 Ge at 2.57 to 2.67 Å."}, "other_spins_with_energies_over_this_lowest_form": [{"unpaired_electrons": 0, "is_a_closed_shell": true, "lowest_form_eV": {"r2SCAN": 0.03, "HSE06": 0.03}, "top_of_its_path_eV": {"r2SCAN": 1.87, "HSE06": 1.75}}], "r2SCAN_as_relaxed_by_sites_in_the_supercell_eV": {"64": 1.97, "216": 1.9, "64, for the larger cell's form and saddle": 1.97}, "structures": {"about": "The cells are the host's r²SCAN ones. The atoms are those within 4.5 Å of the guest, in Å from it, as r²SCAN relaxed them. The saddle needn't lie beside the lowest form.", "space_group": "F-43m (216)", "conventional_cell_ang": [[5.545, 0.0, 0.0], [0.0, 5.545, 0.0], [0.0, 0.0, 5.545]], "supercell_ang": [[0.0, 0.0, 16.635], [16.635, 0.0, 0.0], [0.0, 16.635, 0.0]], "lowest_form": ["Hf 0.00 0.00 0.00", "Si -1.43 -1.43 1.43", "Si 1.45 -1.50 -1.45", "Si -1.51 1.45 -1.45", "Si 1.45 1.45 1.50", "Ge 2.84 0.00 0.00", "Ge 0.00 2.84 0.00", "Ge 0.00 0.00 -2.84", "Ge 0.02 0.02 2.89", "Ge -2.90 0.02 -0.02", "Ge 0.02 -2.90 -0.02"], "highest_saddle": ["Hf 0.00 0.00 0.00", "Si -2.27 -0.94 0.61", "Si 0.63 -0.94 -2.28", "Ge -0.61 0.89 2.33", "Ge 2.33 0.89 -0.61", "Si 0.84 2.34 0.81", "Ge -0.82 -2.41 -0.82", "Si -1.97 1.97 -1.98", "Ge 2.04 -2.04 2.03", "Ge -0.65 3.50 -0.66", "Ge -0.69 0.62 -3.50", "Ge -3.50 0.63 -0.70", "Si 0.73 -0.67 3.52", "Si 0.69 -3.53 0.67", "Si 3.54 -0.68 0.72"]}, "notes_on_the_results": {"doubts": ["If the spin changes on the way, to 0 unpaired electrons, the barrier in HSE06 could be as low as 1.75 eV. The crossing between the spins wasn't calculated."]}, "warnings_in_any_run_including_those_set_aside": {"cutoff_below_recommended": "The cutoff of 420 eV is below the recommended 500 eV.", "changed_orbitals": "An atom's p, d or f electrons moved to other orbitals or atoms between two SCF runs.", "changed_spin": "The magnetic moment of an atom or the cell changed by 0.1 Bohr magnetons between two SCF runs.", "neb_electronic_states": "The barrier may be based on energies from two different electronic states.", "neb_end_point": "The last end point has a residual force of 0.195 eV/Å, so the barrier from this end point is underestimated.", "barrier_in_doubt": "The path is highest at an end point, so it has no barrier, to the accuracy of force_tolerance.", "lost_moment": "An atom or the cell lost its initial magnetic moment."}, "run_times": ["a first look at one charge, with several r²SCAN relaxations side by side, in our DFT code (65 atoms): 870 s on 16 vCPUs (AMD EPYC).", "a stretch of the search, which is many r²SCAN relaxations and elastic bands, in our DFT code, 8 runs (65 to 217 atoms): 2,889 to 7,693 s each on 16 vCPUs (AMD EPYC).", "r²SCAN single point, in our DFT code, 7 runs (65 atoms): 27 to 68 s each on 16 vCPUs (AMD EPYC).", "a stretch of the search, which is many r²SCAN relaxations and elastic bands, in our DFT code (217 atoms): 3,962 s on 32 vCPUs (AMD EPYC).", "r²SCAN single point, at the higher cutoff and on the finer mesh, in our DFT code, 6 runs (217 atoms): 340 to 834 s each on 16 vCPUs (AMD EPYC).", "r²SCAN single point, at the higher cutoff and on the finer mesh, in our DFT code (217 atoms): 488 s on 32 vCPUs (AMD EPYC).", "relaxations in r²SCAN and then in HSE06, in our DFT code, 3 runs (65 atoms): 215 to 531 s each on 16 vCPUs (AMD EPYC).", "elastic bands in r²SCAN and then in HSE06, with their ends' relaxations, in our DFT code (65 atoms): 1,878 s on 32 vCPUs (AMD EPYC).", "HSE06 single point, in our DFT code, 2 runs (65 atoms): 149 to 421 s each on 16 vCPUs (AMD EPYC).", "elastic bands in r²SCAN and then in HSE06, with their ends' relaxations, in our DFT code, 2 runs (65 atoms): 1,600 to 1,605 s each on 16 vCPUs (AMD EPYC).", "r²SCAN single points that test a closed shell against spin-polarised states, in our DFT code (217 atoms): 995 s on 16 vCPUs (AMD EPYC).", "r²SCAN and HSE06 single points that test a closed shell against spin-polarised states, in our DFT code, 2 runs (65 atoms): 775 to 1,003 s each on 16 vCPUs (AMD EPYC)."]}